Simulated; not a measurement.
{"material": "Zn in Au", "family": "solutes and stacking faults in silver and gold", "design": {"metal": "Au", "solute": "Zn"}, "subject": "A solute's effect on the intrinsic stacking fault of an fcc metal", "method": "The DFT code: r²SCAN with PAW at 420 eV and Gaussian smearing of 0.2 eV, extrapolated to none. Periodic stacks of six close-packed layers of four atoms, with and without an intrinsic fault, have their atoms relaxed in a fixed cell, on a mesh of 15×15×5 k-points, or 17×17×6 in Cu. A solute's volume comes from the stress in a cube of 108 atoms, which the learned potential PET-OMat relaxes first. It has 6×6×6 k-points, or 3×3×3 where a solute off centre leaves too little symmetry, which moved three solutes' volumes by 0.3 to 0.8 Å³. Solutes from Ti to Co, Nb to Ru and Ta to Os are given a starting spin. If PET-OMat finds that a rattle lowers any stack with the solute, all four start from its rattled minima. Those stacks, and the ones with spin in Ag or Au, have 11×11×4 k-points, or 13×13×5 in Cu.", "check_against_measurements": {"summary": "Six pure metals' faults were compared with the medians of electron microscopy's values (among them Cockayne 1971, Stobbs 1971, Jenkins 1972, Carter 1977, Mills 1989 and Balk 2001), and the ratio between two of them was about 30% off. Five solutes' slopes were 1.6 mJ/m² off for each at.%, against 2.7 for predicting no change: Sn in Ag (Ruff 1967), and in Cu, where ours were all steeper, Al (Carter 1977 and others), Mn (Phil. Mag. A 56, 161, 1987), Zn (Howie 1961) and Ge (J. Phys. Soc. Japan 18 Suppl. II, 118, 1963), the last two being single alloys of 8 to 10 at.% that we set against other studies' pure Cu. A sixth, Mg in Al (Kritzinger 1967), whose measured change is within its own error, was missed by 36. Those slopes took the pure metal as the zero. After tests in thicker stacks the third layer replaced it, and the same five are then 0.95 mJ/m² off, which is no fresh test. Differences between solutes were tested only within Cu, while nothing checks a solute in Au or the added volume.", "properties": {"slope of the stacking-fault energy": {"bar": "missed, with an error of 1.6 mJ/m² on five solutes in Cu and Ag, which is just at the bar and beats the 2.7 of predicting no change, though counting an imprecise measurement in Al would make both about 15, and the slope's zero has since been changed", "least_change_taken_as_resolved": "2.4 mJ/m² per at.%"}}}, "limits": "All is at 0 K. The solute takes the place of a metal atom and lies at random, so it doesn't gather at the fault, and whether it would dissolve or precipitate isn't tested. Each solute has six images of itself two bond lengths away in its layer, with their spins parallel. The third layer is the slope's zero, which leaves out whatever the solute does from afar, as by swelling the lattice. For six solutes in Cu, five of them picked since their third layer lay far from the pure metal's value, stacks of twelve layers gave slopes within 1.0 mJ/m² of these with their own farthest layer as the zero, and within 2.6 with the pure metal as the zero. All four slopes that were checked in Cu were 0.4 to 1.2 mJ/m² too negative, so the sign of a slope smaller than that is unsure. A solute with spin starts from one state in each cell, and no lower one is sought. In the DFT code, another start lowered the unrelaxed stack with the solute beside the fault by 0.04 to 0.06 eV for Ti in Ag, by 0.02 for V in Au, and by under 0.01 for six other pairs. There 0.01 eV is 0.4 mJ/m² in the slope, so the sign of Ti's in Ag is unsure.", "values": [{"property": "volume that one dissolved atom adds", "value": -3.259, "unit": "Å³"}, {"property": "stacking-fault energy of the pure metal", "value": 32.428, "unit": "mJ/m²"}, {"property": "slope of the stacking-fault energy", "value": -0.517, "unit": "mJ/m² per at.%"}], "report": "Au is fcc here, with a = 4.124 Å and a bulk modulus of 153 GPa.\nIn the grain, Zn (in place of one Au, 12 neighbours at 2.87 Å and the next at 4.14) changes the volume by -3.26 Å³, or -19% of one Au atom's. The learned potential PET-OMat relaxed that cell, and r²SCAN's forces on it were too small to ask for a further step.\nAt 0 K, the intrinsic stacking fault of pure Au costs 32.4 mJ/m². With Zn as a quarter of the first, second or third layer from the fault, it costs 21.9, 22.5 or 25.4. In so thin a stack the solute's images can shift all three alike, so the third is taken as the zero. A random solution has the first two's differences from it on both sides of the fault, so each at.% changes the fault's energy by -0.52 mJ/m².", "cells": [{"cell": "clean grain", "dft_version": "0.2.0", "k_mesh": [6, 6, 6], "energy_eV": -1421658.4147126144, "stress_GPa": [[-0.0061, 0.0, 0.0], [0.0, -0.0061, 0.0], [0.0, 0.0, -0.0061]], "total_site_moment_bohr_magnetons": 0.0, "start_made_by": "the ideal lattice", "start_angstrom": {"symbols": ["Au", "Au", "Au", "Au", "Au", "Au", "Au", "Au", "Au", "Au", "Au", "Au", "Au", "Au", "Au", "Au", "Au", "Au", "Au", "Au", "Au", "Au", "Au", "Au", "Au", "Au", "Au", "Au", "Au", "Au", "Au", "Au", "Au", "Au", "Au", "Au", "Au", "Au", "Au", "Au", "Au", "Au", "Au", "Au", "Au", "Au", "Au", "Au", "Au", "Au", "Au", "Au", "Au", "Au", "Au", "Au", "Au", "Au", "Au", "Au", "Au", "Au", "Au", "Au", "Au", "Au", "Au", "Au", "Au", "Au", "Au", "Au", "Au", "Au", "Au", "Au", "Au", "Au", "Au", "Au", "Au", "Au", "Au", "Au", "Au", "Au", "Au", "Au", "Au", "Au", "Au", "Au", "Au", "Au", "Au", "Au", "Au", "Au", "Au", "Au", "Au", "Au", "Au", "Au", "Au", "Au", "Au", "Au"], "cell": [[12.3729, 0.0, 0.0], [0.0, 12.3729, 0.0], [0.0, 0.0, 12.3729]], "positions": [[0.0, 0.0, 0.0], [0.0, 2.06215, 2.06215], [2.06215, 0.0, 2.06215], [2.06215, 2.06215, 0.0], [0.0, 0.0, 4.1243], [0.0, 2.06215, 6.18645], [2.06215, 0.0, 6.18645], [2.06215, 2.06215, 4.1243], [0.0, 0.0, 8.2486], [0.0, 2.06215, 10.31075], [2.06215, 0.0, 10.31075], [2.06215, 2.06215, 8.2486], [0.0, 4.1243, 0.0], [0.0, 6.18645, 2.06215], [2.06215, 4.1243, 2.06215], [2.06215, 6.18645, 0.0], [0.0, 4.1243, 4.1243], [0.0, 6.18645, 6.18645], [2.06215, 4.1243, 6.18645], [2.06215, 6.18645, 4.1243], [0.0, 4.1243, 8.2486], [0.0, 6.18645, 10.31075], [2.06215, 4.1243, 10.31075], [2.06215, 6.18645, 8.2486], [0.0, 8.2486, 0.0], [0.0, 10.31075, 2.06215], [2.06215, 8.2486, 2.06215], [2.06215, 10.31075, 0.0], [0.0, 8.2486, 4.1243], [0.0, 10.31075, 6.18645], [2.06215, 8.2486, 6.18645], [2.06215, 10.31075, 4.1243], [0.0, 8.2486, 8.2486], [0.0, 10.31075, 10.31075], [2.06215, 8.2486, 10.31075], [2.06215, 10.31075, 8.2486], [4.1243, 0.0, 0.0], [4.1243, 2.06215, 2.06215], [6.18645, 0.0, 2.06215], [6.18645, 2.06215, 0.0], [4.1243, 0.0, 4.1243], [4.1243, 2.06215, 6.18645], [6.18645, 0.0, 6.18645], [6.18645, 2.06215, 4.1243], [4.1243, 0.0, 8.2486], [4.1243, 2.06215, 10.31075], [6.18645, 0.0, 10.31075], [6.18645, 2.06215, 8.2486], [4.1243, 4.1243, 0.0], [4.1243, 6.18645, 2.06215], [6.18645, 4.1243, 2.06215], [6.18645, 6.18645, 0.0], [4.1243, 4.1243, 4.1243], [4.1243, 6.18645, 6.18645], [6.18645, 4.1243, 6.18645], [6.18645, 6.18645, 4.1243], [4.1243, 4.1243, 8.2486], [4.1243, 6.18645, 10.31075], [6.18645, 4.1243, 10.31075], [6.18645, 6.18645, 8.2486], [4.1243, 8.2486, 0.0], [4.1243, 10.31075, 2.06215], [6.18645, 8.2486, 2.06215], [6.18645, 10.31075, 0.0], [4.1243, 8.2486, 4.1243], [4.1243, 10.31075, 6.18645], [6.18645, 8.2486, 6.18645], [6.18645, 10.31075, 4.1243], [4.1243, 8.2486, 8.2486], [4.1243, 10.31075, 10.31075], [6.18645, 8.2486, 10.31075], [6.18645, 10.31075, 8.2486], [8.2486, 0.0, 0.0], [8.2486, 2.06215, 2.06215], [10.31075, 0.0, 2.06215], [10.31075, 2.06215, 0.0], [8.2486, 0.0, 4.1243], [8.2486, 2.06215, 6.18645], [10.31075, 0.0, 6.18645], [10.31075, 2.06215, 4.1243], [8.2486, 0.0, 8.2486], [8.2486, 2.06215, 10.31075], [10.31075, 0.0, 10.31075], [10.31075, 2.06215, 8.2486], [8.2486, 4.1243, 0.0], [8.2486, 6.18645, 2.06215], [10.31075, 4.1243, 2.06215], [10.31075, 6.18645, 0.0], [8.2486, 4.1243, 4.1243], [8.2486, 6.18645, 6.18645], [10.31075, 4.1243, 6.18645], [10.31075, 6.18645, 4.1243], [8.2486, 4.1243, 8.2486], [8.2486, 6.18645, 10.31075], [10.31075, 4.1243, 10.31075], [10.31075, 6.18645, 8.2486], [8.2486, 8.2486, 0.0], [8.2486, 10.31075, 2.06215], [10.31075, 8.2486, 2.06215], [10.31075, 10.31075, 0.0], [8.2486, 8.2486, 4.1243], [8.2486, 10.31075, 6.18645], [10.31075, 8.2486, 6.18645], [10.31075, 10.31075, 4.1243], [8.2486, 8.2486, 8.2486], [8.2486, 10.31075, 10.31075], [10.31075, 8.2486, 10.31075], [10.31075, 10.31075, 8.2486]]}, "relaxed_by_dft_angstrom": {"symbols": ["Au", "Au", "Au", "Au", "Au", "Au", "Au", "Au", "Au", "Au", "Au", "Au", "Au", "Au", "Au", "Au", "Au", "Au", "Au", "Au", "Au", "Au", "Au", "Au", "Au", "Au", "Au", "Au", "Au", "Au", "Au", "Au", "Au", "Au", "Au", "Au", "Au", "Au", "Au", "Au", "Au", "Au", "Au", "Au", "Au", "Au", "Au", "Au", "Au", "Au", "Au", "Au", "Au", "Au", "Au", "Au", "Au", "Au", "Au", "Au", "Au", "Au", "Au", "Au", "Au", "Au", "Au", "Au", "Au", "Au", "Au", "Au", "Au", "Au", "Au", "Au", "Au", "Au", "Au", "Au", "Au", "Au", "Au", "Au", "Au", "Au", "Au", "Au", "Au", "Au", "Au", "Au", "Au", "Au", "Au", "Au", "Au", "Au", "Au", "Au", "Au", "Au", "Au", "Au", "Au", "Au", "Au", "Au"], "cell": [[12.3729, 0.0, 0.0], [0.0, 12.3729, 0.0], [0.0, 0.0, 12.3729]], "positions": [[0.0, 0.0, 0.0], [0.0, 2.06215, 2.06215], [2.06215, 0.0, 2.06215], [2.06215, 2.06215, 0.0], [0.0, 0.0, 4.1243], [0.0, 2.06215, 6.18645], [2.06215, 0.0, 6.18645], [2.06215, 2.06215, 4.1243], [0.0, 0.0, 8.2486], [0.0, 2.06215, 10.31075], [2.06215, 0.0, 10.31075], [2.06215, 2.06215, 8.2486], [0.0, 4.1243, 0.0], [0.0, 6.18645, 2.06215], [2.06215, 4.1243, 2.06215], [2.06215, 6.18645, 0.0], [0.0, 4.1243, 4.1243], [0.0, 6.18645, 6.18645], [2.06215, 4.1243, 6.18645], [2.06215, 6.18645, 4.1243], [0.0, 4.1243, 8.2486], [0.0, 6.18645, 10.31075], [2.06215, 4.1243, 10.31075], [2.06215, 6.18645, 8.2486], [0.0, 8.2486, 0.0], [0.0, 10.31075, 2.06215], [2.06215, 8.2486, 2.06215], [2.06215, 10.31075, 0.0], [0.0, 8.2486, 4.1243], [0.0, 10.31075, 6.18645], [2.06215, 8.2486, 6.18645], [2.06215, 10.31075, 4.1243], [0.0, 8.2486, 8.2486], [0.0, 10.31075, 10.31075], [2.06215, 8.2486, 10.31075], [2.06215, 10.31075, 8.2486], [4.1243, 0.0, 0.0], [4.1243, 2.06215, 2.06215], [6.18645, 0.0, 2.06215], [6.18645, 2.06215, 0.0], [4.1243, 0.0, 4.1243], [4.1243, 2.06215, 6.18645], [6.18645, 0.0, 6.18645], [6.18645, 2.06215, 4.1243], [4.1243, 0.0, 8.2486], [4.1243, 2.06215, 10.31075], [6.18645, 0.0, 10.31075], [6.18645, 2.06215, 8.2486], [4.1243, 4.1243, 0.0], [4.1243, 6.18645, 2.06215], [6.18645, 4.1243, 2.06215], [6.18645, 6.18645, 0.0], [4.1243, 4.1243, 4.1243], [4.1243, 6.18645, 6.18645], [6.18645, 4.1243, 6.18645], [6.18645, 6.18645, 4.1243], [4.1243, 4.1243, 8.2486], [4.1243, 6.18645, 10.31075], [6.18645, 4.1243, 10.31075], [6.18645, 6.18645, 8.2486], [4.1243, 8.2486, 0.0], [4.1243, 10.31075, 2.06215], [6.18645, 8.2486, 2.06215], [6.18645, 10.31075, 0.0], [4.1243, 8.2486, 4.1243], [4.1243, 10.31075, 6.18645], [6.18645, 8.2486, 6.18645], [6.18645, 10.31075, 4.1243], [4.1243, 8.2486, 8.2486], [4.1243, 10.31075, 10.31075], [6.18645, 8.2486, 10.31075], [6.18645, 10.31075, 8.2486], [8.2486, 0.0, 0.0], [8.2486, 2.06215, 2.06215], [10.31075, 0.0, 2.06215], [10.31075, 2.06215, 0.0], [8.2486, 0.0, 4.1243], [8.2486, 2.06215, 6.18645], [10.31075, 0.0, 6.18645], [10.31075, 2.06215, 4.1243], [8.2486, 0.0, 8.2486], [8.2486, 2.06215, 10.31075], [10.31075, 0.0, 10.31075], [10.31075, 2.06215, 8.2486], [8.2486, 4.1243, 0.0], [8.2486, 6.18645, 2.06215], [10.31075, 4.1243, 2.06215], [10.31075, 6.18645, 0.0], [8.2486, 4.1243, 4.1243], [8.2486, 6.18645, 6.18645], [10.31075, 4.1243, 6.18645], [10.31075, 6.18645, 4.1243], [8.2486, 4.1243, 8.2486], [8.2486, 6.18645, 10.31075], [10.31075, 4.1243, 10.31075], [10.31075, 6.18645, 8.2486], [8.2486, 8.2486, 0.0], [8.2486, 10.31075, 2.06215], [10.31075, 8.2486, 2.06215], [10.31075, 10.31075, 0.0], [8.2486, 8.2486, 4.1243], [8.2486, 10.31075, 6.18645], [10.31075, 8.2486, 6.18645], [10.31075, 10.31075, 4.1243], [8.2486, 8.2486, 8.2486], [8.2486, 10.31075, 10.31075], [10.31075, 8.2486, 10.31075], [10.31075, 10.31075, 8.2486]]}}, {"cell": "grain with one Zn", "site": "in place of one Au, 12 neighbours at 2.87 Å and the next at 4.14", "energy_from_the_grain_eV": 0.0, "dft_version": "0.2.0", "k_mesh": [6, 6, 6], "energy_eV": -1411821.040399924, "stress_GPa": [[0.2568, -0.0, -0.0], [-0.0, 0.2568, -0.0], [-0.0, -0.0, 0.2568]], "total_site_moment_bohr_magnetons": 0.0, "start_made_by": "relaxation in the learned potential PET-OMat", "start_angstrom": {"symbols": ["Zn", "Au", "Au", "Au", "Au", "Au", "Au", "Au", "Au", "Au", "Au", "Au", "Au", "Au", "Au", "Au", "Au", "Au", "Au", "Au", "Au", "Au", "Au", "Au", "Au", "Au", "Au", "Au", "Au", "Au", "Au", "Au", "Au", "Au", "Au", "Au", "Au", "Au", "Au", "Au", "Au", "Au", "Au", "Au", "Au", "Au", "Au", "Au", "Au", "Au", "Au", "Au", "Au", "Au", "Au", "Au", "Au", "Au", "Au", "Au", "Au", "Au", "Au", "Au", "Au", "Au", "Au", "Au", "Au", "Au", "Au", "Au", "Au", "Au", "Au", "Au", "Au", "Au", "Au", "Au", "Au", "Au", "Au", "Au", "Au", "Au", "Au", "Au", "Au", "Au", "Au", "Au", "Au", "Au", "Au", "Au", "Au", "Au", "Au", "Au", "Au", "Au", "Au", "Au", "Au", "Au", "Au", "Au"], "cell": [[12.3729, 0.0, 0.0], [0.0, 12.3729, 0.0], [0.0, 0.0, 12.3729]], "positions": [[0.001141, 0.002503, 0.005775], [0.001141, 2.035424, 2.038696], [2.034062, 0.002503, 2.038696], [2.034062, 2.035424, 0.005775], [0.001141, 0.002503, 4.142706], [0.001141, 2.06907, 6.192225], [2.067709, 0.002503, 6.192225], [2.05971, 2.061072, 4.122686], [0.001141, 0.002503, 8.241744], [0.001141, 2.035424, 10.345755], [2.034062, 0.002503, 10.345755], [2.05971, 2.061072, 8.261764], [0.001141, 4.139434, 0.005775], [0.001141, 6.188953, 2.072342], [2.05971, 4.119414, 2.064344], [2.067709, 6.188953, 0.005775], [0.001141, 4.123086, 4.126358], [0.001141, 6.188953, 6.192225], [2.062922, 4.125529, 6.192225], [2.062922, 6.188953, 4.1288], [0.001141, 4.123086, 8.258092], [0.001141, 6.188953, 10.312108], [2.05971, 4.119414, 10.320107], [2.062922, 6.188953, 8.25565], [0.001141, 8.238473, 0.005775], [0.001141, 10.342483, 2.038696], [2.05971, 8.258492, 2.064344], [2.034062, 10.342483, 0.005775], [0.001141, 8.25482, 4.126358], [0.001141, 10.308836, 6.192225], [2.062922, 8.252378, 6.192225], [2.05971, 10.316835, 4.122686], [0.001141, 8.25482, 8.258092], [0.001141, 10.342483, 10.345755], [2.05971, 8.258492, 10.320107], [2.05971, 10.316835, 8.261764], [4.138072, 0.002503, 0.005775], [4.118053, 2.061072, 2.064344], [6.187591, 0.002503, 2.072342], [6.187591, 2.06907, 0.005775], [4.121725, 0.002503, 4.126358], [4.124167, 2.064284, 6.192225], [6.187591, 0.002503, 6.192225], [6.187591, 2.064284, 4.1288], [4.121725, 0.002503, 8.258092], [4.118053, 2.061072, 10.320107], [6.187591, 0.002503, 10.312108], [6.187591, 2.064284, 8.25565], [4.121725, 4.123086, 0.005775], [4.124167, 6.188953, 2.067555], [6.187591, 4.125529, 2.067555], [6.187591, 6.188953, 0.005775], [4.123658, 4.12502, 4.128292], [4.124848, 6.188953, 6.192225], [6.187591, 4.12621, 6.192225], [6.187591, 6.188953, 4.129482], [4.123658, 4.12502, 8.256158], [4.124167, 6.188953, 10.316895], [6.187591, 4.125529, 10.316895], [6.187591, 6.188953, 8.254968], [4.121725, 8.25482, 0.005775], [4.118053, 10.316835, 2.064344], [6.187591, 8.252378, 2.067555], [6.187591, 10.308836, 0.005775], [4.123658, 8.252887, 4.128292], [4.124167, 10.313623, 6.192225], [6.187591, 8.251696, 6.192225], [6.187591, 10.313623, 4.1288], [4.123658, 8.252887, 8.256158], [4.118053, 10.316835, 10.320107], [6.187591, 8.252378, 10.316895], [6.187591, 10.313623, 8.25565], [8.237111, 0.002503, 0.005775], [8.25713, 2.061072, 2.064344], [10.341121, 0.002503, 2.038696], [10.341121, 2.035424, 0.005775], [8.253458, 0.002503, 4.126358], [8.251016, 2.064284, 6.192225], [10.307474, 0.002503, 6.192225], [10.315473, 2.061072, 4.122686], [8.253458, 0.002503, 8.258092], [8.25713, 2.061072, 10.320107], [10.341121, 0.002503, 10.345755], [10.315473, 2.061072, 8.261764], [8.253458, 4.123086, 0.005775], [8.251016, 6.188953, 2.067555], [10.315473, 4.119414, 2.064344], [10.307474, 6.188953, 0.005775], [8.251525, 4.12502, 4.128292], [8.250334, 6.188953, 6.192225], [10.312261, 4.125529, 6.192225], [10.312261, 6.188953, 4.1288], [8.251525, 4.12502, 8.256158], [8.251016, 6.188953, 10.316895], [10.315473, 4.119414, 10.320107], [10.312261, 6.188953, 8.25565], [8.253458, 8.25482, 0.005775], [8.25713, 10.316835, 2.064344], [10.315473, 8.258492, 2.064344], [10.341121, 10.342483, 0.005775], [8.251525, 8.252887, 4.128292], [8.251016, 10.313623, 6.192225], [10.312261, 8.252378, 6.192225], [10.315473, 10.316835, 4.122686], [8.251525, 8.252887, 8.256158], [8.25713, 10.316835, 10.320107], [10.315473, 8.258492, 10.320107], [10.315473, 10.316835, 8.261764]]}, "relaxed_by_dft_angstrom": {"symbols": ["Zn", "Au", "Au", "Au", "Au", "Au", "Au", "Au", "Au", "Au", "Au", "Au", "Au", "Au", "Au", "Au", "Au", "Au", "Au", "Au", "Au", "Au", "Au", "Au", "Au", "Au", "Au", "Au", "Au", "Au", "Au", "Au", "Au", "Au", "Au", "Au", "Au", "Au", "Au", "Au", "Au", "Au", "Au", "Au", "Au", "Au", "Au", "Au", "Au", "Au", "Au", "Au", "Au", "Au", "Au", "Au", "Au", "Au", "Au", "Au", "Au", "Au", "Au", "Au", "Au", "Au", "Au", "Au", "Au", "Au", "Au", "Au", "Au", "Au", "Au", "Au", "Au", "Au", "Au", "Au", "Au", "Au", "Au", "Au", "Au", "Au", "Au", "Au", "Au", "Au", "Au", "Au", "Au", "Au", "Au", "Au", "Au", "Au", "Au", "Au", "Au", "Au", "Au", "Au", "Au", "Au", "Au", "Au"], "cell": [[12.3729, 0.0, 0.0], [0.0, 12.3729, 0.0], [0.0, 0.0, 12.3729]], "positions": [[0.001141, 0.002503, 0.005775], [0.001141, 2.035424, 2.038696], [2.034062, 0.002503, 2.038696], [2.034062, 2.035424, 0.005775], [0.001141, 0.002503, 4.142706], [0.001141, 2.06907, 6.192225], [2.067708, 0.002503, 6.192225], [2.05971, 2.061072, 4.122686], [0.001141, 0.002503, 8.241744], [0.001141, 2.035424, 10.345755], [2.034062, 0.002503, 10.345755], [2.05971, 2.061072, 8.261764], [0.001141, 4.139434, 0.005775], [0.001141, 6.188953, 2.072342], [2.05971, 4.119414, 2.064344], [2.067708, 6.188953, 0.005775], [0.001141, 4.123086, 4.126358], [0.001141, 6.188953, 6.192225], [2.062922, 4.125529, 6.192225], [2.062922, 6.188953, 4.1288], [0.001141, 4.123086, 8.258092], [0.001141, 6.188953, 10.312108], [2.05971, 4.119414, 10.320107], [2.062922, 6.188953, 8.25565], [0.001141, 8.238473, 0.005775], [0.001141, 10.342483, 2.038696], [2.05971, 8.258492, 2.064344], [2.034062, 10.342483, 0.005775], [0.001141, 8.25482, 4.126358], [0.001141, 10.308836, 6.192225], [2.062922, 8.252378, 6.192225], [2.05971, 10.316835, 4.122686], [0.001141, 8.25482, 8.258092], [0.001141, 10.342483, 10.345755], [2.05971, 8.258492, 10.320107], [2.05971, 10.316835, 8.261764], [4.138072, 0.002503, 0.005775], [4.118052, 2.061072, 2.064344], [6.187591, 0.002503, 2.072342], [6.187591, 2.06907, 0.005775], [4.121724, 0.002503, 4.126358], [4.124167, 2.064284, 6.192225], [6.187591, 0.002503, 6.192225], [6.187591, 2.064284, 4.1288], [4.121724, 0.002503, 8.258092], [4.118052, 2.061072, 10.320107], [6.187591, 0.002503, 10.312108], [6.187591, 2.064284, 8.25565], [4.121724, 4.123086, 0.005775], [4.124167, 6.188953, 2.067555], [6.187591, 4.125529, 2.067555], [6.187591, 6.188953, 0.005775], [4.123658, 4.12502, 4.128292], [4.124848, 6.188953, 6.192225], [6.187591, 4.12621, 6.192225], [6.187591, 6.188953, 4.129482], [4.123658, 4.12502, 8.256158], [4.124167, 6.188953, 10.316895], [6.187591, 4.125529, 10.316895], [6.187591, 6.188953, 8.254968], [4.121724, 8.25482, 0.005775], [4.118052, 10.316835, 2.064344], [6.187591, 8.252378, 2.067555], [6.187591, 10.308836, 0.005775], [4.123658, 8.252887, 4.128292], [4.124167, 10.313623, 6.192225], [6.187591, 8.251696, 6.192225], [6.187591, 10.313623, 4.1288], [4.123658, 8.252887, 8.256158], [4.118052, 10.316835, 10.320107], [6.187591, 8.252378, 10.316895], [6.187591, 10.313623, 8.25565], [8.237111, 0.002503, 0.005775], [8.25713, 2.061072, 2.064344], [10.341121, 0.002503, 2.038696], [10.341121, 2.035424, 0.005775], [8.253458, 0.002503, 4.126358], [8.251016, 2.064284, 6.192225], [10.307474, 0.002503, 6.192225], [10.315473, 2.061072, 4.122686], [8.253458, 0.002503, 8.258092], [8.25713, 2.061072, 10.320107], [10.341121, 0.002503, 10.345755], [10.315473, 2.061072, 8.261764], [8.253458, 4.123086, 0.005775], [8.251016, 6.188953, 2.067555], [10.315473, 4.119414, 2.064344], [10.307474, 6.188953, 0.005775], [8.251525, 4.12502, 4.128292], [8.250334, 6.188953, 6.192225], [10.312261, 4.125529, 6.192225], [10.312261, 6.188953, 4.1288], [8.251525, 4.12502, 8.256158], [8.251016, 6.188953, 10.316895], [10.315473, 4.119414, 10.320107], [10.312261, 6.188953, 8.25565], [8.253458, 8.25482, 0.005775], [8.25713, 10.316835, 2.064344], [10.315473, 8.258492, 2.064344], [10.341121, 10.342483, 0.005775], [8.251525, 8.252887, 4.128292], [8.251016, 10.313623, 6.192225], [10.312261, 8.252378, 6.192225], [10.315473, 10.316835, 4.122686], [8.251525, 8.252887, 8.256158], [8.25713, 10.316835, 10.320107], [10.315473, 8.258492, 10.320107], [10.315473, 10.316835, 8.261764]]}}, {"cell": "close-packed stack, pure, with no fault", "dft_version": "0.2.0", "k_mesh": [15, 15, 5], "energy_eV": -315924.10330173257, "stress_GPa": [[-0.015, 0.0, -0.0], [0.0, -0.015, -0.0], [-0.0, -0.0, -0.097]], "total_site_moment_bohr_magnetons": 0.0, "start_made_by": "the ideal lattice", "start_angstrom": {"symbols": ["Au", "Au", "Au", "Au", "Au", "Au", "Au", "Au", "Au", "Au", "Au", "Au", "Au", "Au", "Au", "Au", "Au", "Au", "Au", "Au", "Au", "Au", "Au", "Au"], "cell": [[5.832217, -0.0, -0.0], [2.916108, 5.050848, -0.0], [0.0, -0.0, 14.285955]], "positions": [[0.0, 0.0, 0.0], [1.458054, 2.525424, -0.0], [2.916108, -0.0, -0.0], [4.374163, 2.525424, -0.0], [1.458054, 0.841808, 2.380993], [2.916108, 3.367232, 2.380993], [4.374163, 0.841808, 2.380993], [5.832217, 3.367232, 2.380993], [2.916108, 1.683616, 4.761985], [4.374163, 4.20904, 4.761985], [5.832217, 1.683616, 4.761985], [7.290271, 4.20904, 4.761985], [4.374163, 2.525424, 7.142978], [2.916108, -0.0, 7.142978], [1.458054, 2.525424, 7.142978], [-0.0, -0.0, 7.142978], [5.832217, 3.367232, 9.52397], [4.374163, 0.841808, 9.52397], [2.916108, 3.367232, 9.52397], [1.458054, 0.841808, 9.52397], [7.290271, 4.20904, 11.904963], [5.832217, 1.683616, 11.904963], [4.374163, 4.20904, 11.904963], [2.916108, 1.683616, 11.904963]]}, "relaxed_by_dft_angstrom": {"symbols": ["Au", "Au", "Au", "Au", "Au", "Au", "Au", "Au", "Au", "Au", "Au", "Au", "Au", "Au", "Au", "Au", "Au", "Au", "Au", "Au", "Au", "Au", "Au", "Au"], "cell": [[5.832217, 0.0, 0.0], [2.916108, 5.050848, 0.0], [0.0, 0.0, 14.285955]], "positions": [[0.0, 0.0, 0.0], [1.458054, 2.525424, 0.0], [2.916109, 0.0, 0.0], [4.374163, 2.525424, 0.0], [1.458054, 0.841808, 2.380993], [2.916108, 3.367232, 2.380993], [4.374163, 0.841808, 2.380993], [5.832217, 3.367232, 2.380993], [2.916108, 1.683616, 4.761985], [4.374162, 4.20904, 4.761985], [5.832217, 1.683616, 4.761985], [7.290271, 4.20904, 4.761985], [4.374163, 2.525424, 7.142978], [2.916109, 0.0, 7.142978], [1.458054, 2.525424, 7.142978], [0.0, 0.0, 7.142978], [5.832217, 3.367232, 9.52397], [4.374163, 0.841808, 9.52397], [2.916108, 3.367232, 9.52397], [1.458054, 0.841808, 9.52397], [7.290271, 4.20904, 11.904963], [5.832217, 1.683616, 11.904963], [4.374162, 4.20904, 11.904963], [2.916108, 1.683616, 11.904963]]}}, {"cell": "close-packed stack, pure, with a fault", "dft_version": "0.2.0", "k_mesh": [15, 15, 5], "energy_eV": -315924.04367956345, "stress_GPa": [[0.1428, 0.0055, 0.0061], [0.0055, 0.1492, -0.0035], [0.0061, -0.0035, -0.6227]], "total_site_moment_bohr_magnetons": 0.0, "start_made_by": "the ideal lattice", "start_angstrom": {"symbols": ["Au", "Au", "Au", "Au", "Au", "Au", "Au", "Au", "Au", "Au", "Au", "Au", "Au", "Au", "Au", "Au", "Au", "Au", "Au", "Au", "Au", "Au", "Au", "Au"], "cell": [[5.832217, -0.0, -0.0], [2.916108, 5.050848, -0.0], [-1.458054, 0.841808, 14.285955]], "positions": [[0.0, 0.0, 0.0], [1.458054, 2.525424, -0.0], [2.916108, -0.0, -0.0], [4.374163, 2.525424, -0.0], [1.458054, 0.841808, 2.380993], [2.916108, 3.367232, 2.380993], [4.374163, 0.841808, 2.380993], [5.832217, 3.367232, 2.380993], [2.916108, 1.683616, 4.761985], [4.374163, 4.20904, 4.761985], [5.832217, 1.683616, 4.761985], [7.290271, 4.20904, 4.761985], [4.374163, 2.525424, 7.142978], [5.832217, 5.050848, 7.142978], [1.458054, 2.525424, 7.142978], [2.916108, 5.050848, 7.142978], [5.832217, 3.367232, 9.52397], [4.374163, 0.841808, 9.52397], [2.916108, 3.367232, 9.52397], [1.458054, 0.841808, 9.52397], [1.458054, 4.20904, 11.904963], [0.0, 1.683616, 11.904963], [4.374163, 4.20904, 11.904963], [2.916108, 1.683616, 11.904963]]}, "relaxed_by_dft_angstrom": {"symbols": ["Au", "Au", "Au", "Au", "Au", "Au", "Au", "Au", "Au", "Au", "Au", "Au", "Au", "Au", "Au", "Au", "Au", "Au", "Au", "Au", "Au", "Au", "Au", "Au"], "cell": [[5.832217, 0.0, 0.0], [2.916108, 5.050848, 0.0], [-1.458054, 0.841808, 14.285955]], "positions": [[-7.6e-05, 4.4e-05, 0.008715], [1.457978, 2.525468, 0.008715], [2.916033, 4.4e-05, 0.008715], [4.374087, 2.525468, 0.008715], [1.45807, 0.841799, 2.394103], [2.916124, 3.367223, 2.394103], [4.374178, 0.841799, 2.394103], [5.832232, 3.367223, 2.394103], [2.916099, 1.683621, 4.766628], [4.374153, 4.209045, 4.766628], [5.832208, 1.683621, 4.766628], [7.290262, 4.209045, 4.766628], [4.374172, 2.525419, 7.138335], [5.832226, 5.050843, 7.138335], [1.458063, 2.525419, 7.138335], [2.916117, 5.050843, 7.138335], [5.832201, 3.367241, 9.51086], [4.374147, 0.841817, 9.51086], [2.916093, 3.367241, 9.51086], [1.458039, 0.841817, 9.51086], [1.45813, 4.208996, 11.896248], [7.6e-05, 1.683572, 11.896248], [4.374238, 4.208996, 11.896248], [2.916184, 1.683572, 11.896248]]}}, {"cell": "close-packed stack, one Zn, with no fault", "dft_version": "0.2.0", "k_mesh": [15, 15, 5], "energy_eV": -306086.69974222005, "stress_GPa": [[-0.0828, -0.0, -0.0], [-0.0, -0.0828, 0.0], [-0.0, 0.0, 0.0996]], "total_site_moment_bohr_magnetons": 0.0, "start_made_by": "the ideal lattice", "start_angstrom": {"symbols": ["Zn", "Au", "Au", "Au", "Au", "Au", "Au", "Au", "Au", "Au", "Au", "Au", "Au", "Au", "Au", "Au", "Au", "Au", "Au", "Au", "Au", "Au", "Au", "Au"], "cell": [[5.818075, 0.0, -0.0], [2.909037, 5.0386, -0.0], [0.0, 0.0, 14.251314]], "positions": [[0.0, 0.0, 0.0], [1.454519, 2.5193, -0.0], [2.909037, 0.0, -0.0], [4.363556, 2.5193, -0.0], [1.454519, 0.839767, 2.375219], [2.909037, 3.359067, 2.375219], [4.363556, 0.839767, 2.375219], [5.818075, 3.359067, 2.375219], [2.909037, 1.679533, 4.750438], [4.363556, 4.198834, 4.750438], [5.818075, 1.679533, 4.750438], [7.272593, 4.198834, 4.750438], [4.363556, 2.5193, 7.125657], [2.909037, 0.0, 7.125657], [1.454519, 2.5193, 7.125657], [0.0, 0.0, 7.125657], [5.818075, 3.359067, 9.500876], [4.363556, 0.839767, 9.500876], [2.909037, 3.359067, 9.500876], [1.454519, 0.839767, 9.500876], [7.272593, 4.198834, 11.876095], [5.818075, 1.679533, 11.876095], [4.363556, 4.198834, 11.876095], [2.909037, 1.679533, 11.876095]]}, "relaxed_by_dft_angstrom": {"symbols": ["Zn", "Au", "Au", "Au", "Au", "Au", "Au", "Au", "Au", "Au", "Au", "Au", "Au", "Au", "Au", "Au", "Au", "Au", "Au", "Au", "Au", "Au", "Au", "Au"], "cell": [[5.818075, 0.0, 0.0], [2.909037, 5.0386, 0.0], [0.0, 0.0, 14.251314]], "positions": [[-0.0, 0.0, -0.0], [1.454518, 2.5193, -0.0], [2.909038, 0.0, -0.0], [4.363556, 2.5193, -0.0], [1.437477, 0.829928, 2.317529], [2.909037, 3.378745, 2.317529], [4.380598, 0.829928, 2.317529], [5.818075, 3.359067, 2.386766], [2.909037, 1.679533, 4.721656], [4.359553, 4.201145, 4.738202], [5.818075, 1.674911, 4.738202], [7.276597, 4.201145, 4.738202], [4.363556, 2.5193, 7.125657], [2.909038, 0.0, 7.125657], [1.454518, 2.5193, 7.125657], [-0.0, 0.0, 7.125657], [5.818075, 3.359067, 9.529658], [4.367559, 0.837456, 9.513112], [2.909037, 3.363689, 9.513112], [1.450515, 0.837456, 9.513112], [7.289635, 4.208673, 11.933785], [5.818075, 1.659855, 11.933785], [4.346514, 4.208673, 11.933785], [2.909037, 1.679533, 11.864548]]}}, {"cell": "close-packed stack, one Zn in layer 1 from a fault", "dft_version": "0.2.0", "k_mesh": [15, 15, 5], "energy_eV": -306086.6596880173, "stress_GPa": [[0.0957, 0.0051, 0.0108], [0.0051, 0.1016, -0.0063], [0.0108, -0.0063, -0.3776]], "total_site_moment_bohr_magnetons": 0.0, "start_made_by": "the ideal lattice", "start_angstrom": {"symbols": ["Zn", "Au", "Au", "Au", "Au", "Au", "Au", "Au", "Au", "Au", "Au", "Au", "Au", "Au", "Au", "Au", "Au", "Au", "Au", "Au", "Au", "Au", "Au", "Au"], "cell": [[5.818075, 0.0, -0.0], [2.909037, 5.0386, -0.0], [-1.454519, 0.839767, 14.251314]], "positions": [[0.0, 0.0, 0.0], [1.454519, 2.5193, -0.0], [2.909037, 0.0, -0.0], [4.363556, 2.5193, -0.0], [1.454519, 0.839767, 2.375219], [2.909037, 3.359067, 2.375219], [4.363556, 0.839767, 2.375219], [5.818075, 3.359067, 2.375219], [2.909037, 1.679533, 4.750438], [4.363556, 4.198834, 4.750438], [5.818075, 1.679533, 4.750438], [7.272593, 4.198834, 4.750438], [4.363556, 2.5193, 7.125657], [5.818075, 5.0386, 7.125657], [1.454519, 2.5193, 7.125657], [2.909037, 5.0386, 7.125657], [5.818075, 3.359067, 9.500876], [4.363556, 0.839767, 9.500876], [2.909037, 3.359067, 9.500876], [1.454519, 0.839767, 9.500876], [1.454519, 4.198834, 11.876095], [0.0, 1.679533, 11.876095], [4.363556, 4.198834, 11.876095], [2.909037, 1.679533, 11.876095]]}, "relaxed_by_dft_angstrom": {"symbols": ["Zn", "Au", "Au", "Au", "Au", "Au", "Au", "Au", "Au", "Au", "Au", "Au", "Au", "Au", "Au", "Au", "Au", "Au", "Au", "Au", "Au", "Au", "Au", "Au"], "cell": [[5.818075, 0.0, 0.0], [2.909037, 5.0386, 0.0], [-1.454519, 0.839767, 14.251314]], "positions": [[0.000326, -0.000188, -0.002412], [1.4476, 2.523294, 0.008049], [2.909684, -0.008702, 0.007934], [4.371416, 2.523091, 0.007934], [1.435776, 0.828939, 2.327267], [2.909043, 3.380713, 2.327267], [4.380987, 0.829703, 2.329527], [5.817576, 3.359355, 2.393759], [2.908415, 1.679893, 4.724188], [4.359363, 4.201254, 4.743074], [5.818559, 1.674832, 4.741511], [7.276907, 4.200765, 4.741511], [4.363137, 2.518605, 7.121269], [5.818467, 5.039311, 7.121269], [1.454941, 2.519056, 7.121376], [2.908704, 5.038793, 7.127972], [5.823911, 3.355697, 9.507201], [4.362616, 0.84031, 9.509868], [2.903145, 3.354661, 9.506249], [1.455389, 0.847073, 9.506249], [1.454666, 4.21697, 11.928365], [-0.015633, 1.670337, 11.928365], [4.362916, 4.199203, 11.855533], [2.925136, 1.670239, 11.929816]]}}, {"cell": "close-packed stack, one Zn in layer 2 from a fault", "dft_version": "0.2.0", "k_mesh": [15, 15, 5], "energy_eV": -306086.6585085183, "stress_GPa": [[0.0834, 0.0073, 0.0168], [0.0073, 0.0919, -0.0097], [0.0168, -0.0097, -0.4067]], "total_site_moment_bohr_magnetons": 0.0, "start_made_by": "the ideal lattice", "start_angstrom": {"symbols": ["Au", "Au", "Au", "Au", "Zn", "Au", "Au", "Au", "Au", "Au", "Au", "Au", "Au", "Au", "Au", "Au", "Au", "Au", "Au", "Au", "Au", "Au", "Au", "Au"], "cell": [[5.818075, 0.0, -0.0], [2.909037, 5.0386, -0.0], [-1.454519, 0.839767, 14.251314]], "positions": [[0.0, 0.0, 0.0], [1.454519, 2.5193, -0.0], [2.909037, 0.0, -0.0], [4.363556, 2.5193, -0.0], [1.454519, 0.839767, 2.375219], [2.909037, 3.359067, 2.375219], [4.363556, 0.839767, 2.375219], [5.818075, 3.359067, 2.375219], [2.909037, 1.679533, 4.750438], [4.363556, 4.198834, 4.750438], [5.818075, 1.679533, 4.750438], [7.272593, 4.198834, 4.750438], [4.363556, 2.5193, 7.125657], [5.818075, 5.0386, 7.125657], [1.454519, 2.5193, 7.125657], [2.909037, 5.0386, 7.125657], [5.818075, 3.359067, 9.500876], [4.363556, 0.839767, 9.500876], [2.909037, 3.359067, 9.500876], [1.454519, 0.839767, 9.500876], [1.454519, 4.198834, 11.876095], [0.0, 1.679533, 11.876095], [4.363556, 4.198834, 11.876095], [2.909037, 1.679533, 11.876095]]}, "relaxed_by_dft_angstrom": {"symbols": ["Au", "Au", "Au", "Au", "Zn", "Au", "Au", "Au", "Au", "Au", "Au", "Au", "Au", "Au", "Au", "Au", "Au", "Au", "Au", "Au", "Au", "Au", "Au", "Au"], "cell": [[5.818075, 0.0, 0.0], [2.909037, 5.0386, 0.0], [-1.454519, 0.839767, 14.251314]], "positions": [[0.016597, 0.007885, 0.069217], [1.455989, 2.500984, 0.069217], [2.896792, 0.00707, 0.064355], [4.364914, 2.518516, -0.010915], [1.455137, 0.83941, 2.37498], [2.909309, 3.35891, 2.386625], [4.362722, 0.840267, 2.385639], [5.817224, 3.359539, 2.385639], [2.890572, 1.669385, 4.696339], [4.363112, 4.219899, 4.696339], [5.834958, 1.669786, 4.696176], [7.271769, 4.199309, 4.766752], [4.363107, 2.51956, 7.09545], [5.812736, 5.041682, 7.111867], [1.454571, 2.513473, 7.109917], [2.914109, 5.041468, 7.109917], [5.818149, 3.357813, 9.488804], [4.364679, 0.840329, 9.488804], [2.90857, 3.359336, 9.489345], [1.452793, 0.840763, 9.497086], [1.448336, 4.202403, 11.885309], [-0.001756, 1.680547, 11.893339], [4.368609, 4.200585, 11.88147], [2.910047, 1.674281, 11.88147]]}}, {"cell": "close-packed stack, one Zn in layer 3 from a fault", "dft_version": "0.2.0", "k_mesh": [15, 15, 5], "energy_eV": -306086.6531914693, "stress_GPa": [[0.0765, 0.0082, 0.0202], [0.0082, 0.0859, -0.0117], [0.0202, -0.0117, -0.4148]], "total_site_moment_bohr_magnetons": 0.0, "start_made_by": "the ideal lattice", "start_angstrom": {"symbols": ["Au", "Au", "Au", "Au", "Au", "Au", "Au", "Au", "Zn", "Au", "Au", "Au", "Au", "Au", "Au", "Au", "Au", "Au", "Au", "Au", "Au", "Au", "Au", "Au"], "cell": [[5.818075, 0.0, -0.0], [2.909037, 5.0386, -0.0], [-1.454519, 0.839767, 14.251314]], "positions": [[0.0, 0.0, 0.0], [1.454519, 2.5193, -0.0], [2.909037, 0.0, -0.0], [4.363556, 2.5193, -0.0], [1.454519, 0.839767, 2.375219], [2.909037, 3.359067, 2.375219], [4.363556, 0.839767, 2.375219], [5.818075, 3.359067, 2.375219], [2.909037, 1.679533, 4.750438], [4.363556, 4.198834, 4.750438], [5.818075, 1.679533, 4.750438], [7.272593, 4.198834, 4.750438], [4.363556, 2.5193, 7.125657], [5.818075, 5.0386, 7.125657], [1.454519, 2.5193, 7.125657], [2.909037, 5.0386, 7.125657], [5.818075, 3.359067, 9.500876], [4.363556, 0.839767, 9.500876], [2.909037, 3.359067, 9.500876], [1.454519, 0.839767, 9.500876], [1.454519, 4.198834, 11.876095], [0.0, 1.679533, 11.876095], [4.363556, 4.198834, 11.876095], [2.909037, 1.679533, 11.876095]]}, "relaxed_by_dft_angstrom": {"symbols": ["Au", "Au", "Au", "Au", "Au", "Au", "Au", "Au", "Zn", "Au", "Au", "Au", "Au", "Au", "Au", "Au", "Au", "Au", "Au", "Au", "Au", "Au", "Au", "Au"], "cell": [[5.818075, 0.0, 0.0], [2.909037, 5.0386, 0.0], [-1.454519, 0.839767, 14.251314]], "positions": [[0.001143, -0.00066, 0.034847], [1.460337, 2.515941, 0.017257], [2.909007, 0.005665, 0.02186], [4.358635, 2.516494, 0.02186], [1.472248, 0.849458, 2.443205], [2.90951, 3.338867, 2.443205], [4.347564, 0.849, 2.443394], [5.819305, 3.358356, 2.372704], [2.909001, 1.679554, 4.754048], [4.363939, 4.198612, 4.753482], [5.818701, 1.679385, 4.753625], [7.273035, 4.198365, 4.753625], [4.345681, 2.509266, 7.064255], [5.817827, 5.059098, 7.064255], [1.470708, 2.509953, 7.065981], [2.908387, 5.038976, 7.134143], [5.817107, 3.359626, 9.463225], [4.35791, 0.843027, 9.47904], [2.909149, 3.353403, 9.477225], [1.45948, 0.842502, 9.477225], [1.45436, 4.200063, 11.865411], [-0.001144, 1.679056, 11.865411], [4.362285, 4.199568, 11.868664], [2.908869, 1.679631, 11.875192]]}}], "run_times": ["r²SCAN equation of state in the DFT code (1 atoms): 14 s on 16 vCPUs (Intel Xeon).", "vibrations with the learned potential PET-OMat (108 atoms): 68 s on 16 vCPUs (Intel Xeon).", "search for sites, and vibrations, with the learned potential PET-OMat (108 atoms): 70 s on 16 vCPUs (Intel Xeon).", "r²SCAN relaxation, 4 runs (24 to 108 atoms): 36 to 463 s each on 16 vCPUs (AMD EPYC).", "r²SCAN relaxation, 4 runs (24 atoms): 57 to 191 s each on 60 vCPUs (AMD EPYC).", "search for states of lower symmetry with the learned potential PET-OMat (24 atoms): 30 s on 16 vCPUs (AMD EPYC)."]}